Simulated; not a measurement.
{"formula": "CsHoZnTe3", "space_group": "Cmcm", "property": "relaxed structure and ground state", "method": {"name": "r²SCAN", "program": "VASP 6.6.1", "in_general": "The crystal is relaxed with density functional theory in VASP, a plane-wave PAW code, using r²SCAN, a meta-GGA functional, with spin. DFT starts from a learned potential's guess (PET-MAD or PET-OMat) where that lies near the starting structure, and from the starting structure too where the guess goes far. A few collinear magnetic orders are tried wherever a moment survives, and the relaxation keeps the starting symmetry unless such an order lowers it. All this is at 0 K, for perfectly ordered crystals, without zero-point energy, spin–orbit coupling, a Hubbard U or long-range dispersion forces. VASP gives the energies, forces and stresses, and our own optimiser moves the atoms and the cell, with the stress corrected for the finite cutoff.", "caveats": ["Holding 4f in the core leaves false steps in formation energy. Beyond La's own error against measurement, our sesquioxides in plain r²SCAN are bound too weakly by 0.4 eV for each Pr, 0.2 for Nd and 0.1 for Sm, Gd or Lu, and too strongly by 0.1 for Tb to Er and 0.25 for Tm.", "The steps are smaller in halides and alloys. The energy above competing phases mostly cancels these steps. A frozen 4f shell overstates the lanthanides' contraction. In our r²SCAN tests against measured cells, insulators' volumes were typically 2% too large with Pr or Nd and 1 to 2% too small with Dy to Tm, against 0.5% too large with Y, La or Lu.", "Spin–orbit coupling, which is left out, may narrow this gap. In our tests on 257 tellurides, pooled over methods from PBE and r²SCAN to hybrids and G₀W₀, it took 0.2 eV off the gap in the median, and up to 0.6.", "Our PAW files hold the 4f electrons of Ho in the core, as those of a trivalent ion, so its 4f moments and levels are left out unless a method treats that shell by name."]}, "notes": ["Ho is calculated as trivalent, with its 4f electrons held in the core, so their moment and levels are left out.", "Holding 4f in the core leaves false steps in formation energy. Beyond La's own error against measurement, our sesquioxides in plain r²SCAN are bound too weakly by 0.4 eV for each Pr, 0.2 for Nd and 0.1 for Sm, Gd or Lu, and too strongly by 0.1 for Tb to Er and 0.25 for Tm. The steps are smaller in halides and alloys. The energy above competing phases mostly cancels these steps. A frozen 4f shell overstates the lanthanides' contraction. In our r²SCAN tests against measured cells, insulators' volumes were typically 2% too large with Pr or Nd and 1 to 2% too small with Dy to Tm, against 0.5% too large with Y, La or Lu."], "values": {"volume_Å3_per_atom": 36.58, "density_g_per_cm3": 5.64, "band_gap_eV": 1.77, "least_direct_gap_eV": 1.77, "magnetic_order_without_4f_moments": "none"}, "structure": {"cell": {"a": 4.401, "b": 17.103, "c": 11.663}, "sites": [["Cs", "4c", 0, 0.2544, 0.25], ["Ho", "4a", 0, 0, 0], ["Zn", "4c", 0, 0.5382, 0.25], ["Te", "4c", 0, 0.942, 0.25], ["Te", "8f", 0, 0.3807, 0.5578]], "relaxed_in": "r²SCAN", "starting_structure": "a measured one from the Crystallography Open Database", "before_relaxation": {"space_group": "Cmcm", "cell": {"a": 4.376, "b": 16.721, "c": 11.582}, "sites": [["Cs", "4c", 0, 0.2555, 0.25], ["Ho", "4a", 0, 0, 0], ["Zn", "4c", 0, 0.5397, 0.25], ["Te", "4c", 0, 0.9411, 0.25], ["Te", "8f", 0, 0.3776, 0.556]]}}, "measured": ["Measured at 153 K: a = 4.376 Å, b = 16.721 Å and c = 11.582 Å (Yao et al., Inorganic Chemistry, 2004; COD 4312035). The relaxed volume is 3.6% larger. In the measured cell, the relaxed fractional coordinates put every atom within 0.06 Å of its measured place."], "notes_on_the_results": {"notes": ["Relaxed CsHoZnTe₃: space group Cmcm, 12 atoms in the primitive cell, 36.58 Å³ per atom, 5.64 g/cm³", "Neighbours: Cs has 8 Te (2 at 3.89, 4 at 3.90 and 2 at 4.19 Å). Ho has 6 Te at 3.08 Å [HoTe₆ octahedron]. Zn has 4 Te (2 at 2.64 and 2 at 2.75 Å) [ZnTe₄ tetrahedron, angles 106 to 116°]. Te1 has 2 Zn at 2.75 Å (106° apart), 2 Ho at 3.08 Å and 2 Cs at 3.89 Å. Te2 has 1 Zn at 2.64 Å, 2 Ho at 3.08 Å and 3 Cs (2 at 3.90 and 1 at 4.19 Å). The shortest Ho–Zn distance is 3.71 Å.", "Formation energy: −1.312 eV per atom, from bcc Cs (space group Im-3m), hcp Ho (space group P6_3/mmc; taken without spin, though weak 5d moments would lower it by about 20 meV per atom), hcp Zn (space group P6_3/mmc) and trigonal Te (space group P3_121).", "Magnetism: no moments survive from a start with parallel spins. Ho's 4f moment is left out, since its 4f electrons are held in the core.", "Band gap (r²SCAN): 1.77 eV, direct, at Γ. Spin–orbit coupling, which is left out, may narrow this gap. In our tests on 257 tellurides, pooled over methods from PBE and r²SCAN to hybrids and G₀W₀, it took 0.2 eV off the gap in the median, and up to 0.6."]}, "run_times": {"this_calculation": ["VASP, r²SCAN single point (12 atoms, 20 k-points, spin-polarised, light settings): 4.2 min on 4 vCPUs (AMD EPYC).", "The learned potential PET-OMat, finite-difference Hessian to precondition DFT's relaxation, 2 runs (12 atoms): 8 to 11 s each on 4 vCPUs (AMD EPYC).", "VASP, r²SCAN relaxation, 2 runs (12 atoms): 3.5 min (81 k-points, 3 steps) and 4.7 min (20 k-points, 4 steps) on 16 vCPUs (AMD EPYC).", "VASP, r²SCAN single point with band energies (12 atoms, 24 k-points, bands at 52 k-points): 3.2 min on 16 vCPUs (AMD EPYC).", "Together these used 3.4 vCPU-hours."]}}